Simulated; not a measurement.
{"formula": "Sb(SH)S", "space_group": "Pnma", "property": "Bader charges", "method": {"name": "r²SCAN+rVV10, with Bader's analysis of the density", "program": "our DFT code", "known_error": "In our tests on over 100 crystals, our DFT code's and VASP's mean charges of an element differed by 0.01 e in the median, and by about 0.3 e at most, in perchlorates, where our DFT code's match a calculation with all the electrons."}, "notes": ["Sites are numbered by element in the order of the structure's list, and are given only where an element's atoms differ by 0.05 e or more.", "A Bader charge is not an oxidation state: in a salt it's usually smaller, and in an alloy it also counts how the atoms share the space.", "Our own script averages the atoms' charges, and gives any maximum of the density on a bond between two like atoms of a non-metal or metalloid to those atoms.", "The values leave out spin–orbit coupling.", "The remaining notes are on the crystal's structure and ground state.", "The gap in r²SCAN+rVV10 is typically 20 to 30% too narrow, by our tests."], "caution": "The crystal's structure or ground state is in some doubt; see the notes after the results.", "values": {"mean_charges_e": {"Sb": 1.3, "H": 0.01, "S": -0.66}, "charges_of_unlike_sites_e": {"S1": -0.45, "S2": -0.86}, "mean_basin_volumes_Å3": {"Sb": 21.7, "H": 6.3, "S": 26.4}}, "structure": {"cell": {"a": 8.409, "b": 3.913, "c": 9.829}, "sites": [["Sb", "4c", 0.1028, 0.25, 0.1463], ["H", "4c", 0.4063, 0.25, 0.8984], ["S", "4c", 0.0278, 0.25, 0.6917], ["S", "4c", 0.3361, 0.25, 0.4558]], "relaxed_in": "r²SCAN+rVV10", "starting_structure": "a calculated one from the Alexandria database"}, "ground_state": {"method": "r²SCAN+rVV10", "program": "our DFT code", "energy_above_hull_meV_per_atom": 0, "magnetic_order": "none"}, "notes_on_the_results": {"notes": ["The remaining notes are on the crystal's structure and ground state.", "The crystal's relaxation moved far from the starting structure."]}, "run_times": {"this_property": ["Our DFT code, r²SCAN+rVV10 single point with Bader charges (16 atoms, 126 k-points): 12 s on 16 vCPUs (Intel Xeon)."]}}